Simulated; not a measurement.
{"formula": "CdZn3Se4", "space_group": "Amm2", "property": "point defect", "of": {"defect": "Li on Zn's site", "site": ["Zn", "2a", 0, 0, 0.4969]}, "method": {"name": "r²SCAN+rVV10 supercell at one k-point, searched from several starting structures in PBEsol, corrected for its size, and set against HSE06's band edges", "program": "VASP 6.6.1, with our DFT code for the band edges and the permittivity, and pydefect 0.10.1 for the correction", "known_error": "Twenty-four acceptors' levels were 0.26 eV from measured ones on average, and mostly too deep; formation energies were 0.5 eV off for Schottky and Frenkel pairs, nearly all in halides, and a like calculation of neutral oxygen vacancies was 0.8 eV off."}, "notes": ["Only the nearest neighbours are listed, so longer bonds may be left out.", "The remaining notes are on the crystal's structure and ground state.", "The gap in r²SCAN+rVV10 is typically 20 to 30% too narrow, by our tests."], "caution": "Some of these results are doubtful; see the notes after them.", "structure": {"cell": {"a": 4.057, "b": 8.147, "c": 11.548}, "sites": [["Cd", "2a", 0, 0, 0], ["Zn", "2a", 0, 0, 0.4969], ["Zn", "4e", 0.5, 0.2486, 0.2477], ["Se", "2b", 0.5, 0, 0.3722], ["Se", "2b", 0.5, 0, 0.8606], ["Se", "4d", 0, 0.2381, 0.6284]], "relaxed_in": "r²SCAN+rVV10", "starting_structure": "a calculated one from the Materials Project"}, "values": {"host_band_gap_eV": 2.03, "stable_charges": [0, -1], "transition_levels": [{"charges": "0/-1", "above_valence_band_eV": 0.06, "below_conduction_band_eV": 1.97, "kind": "shallow acceptor"}], "formation_energy_with_fermi_level_at_valence_band_top_eV": {"+1": 1.58, "0": 0.88, "-1": 0.94}, "formation_energy_with_fermi_level_in_mid_gap_eV": -0.08, "growth_for_these_energies": {"favours_the_defect": "most", "chemical_potentials_from_elements_at_0_K_eV": {"Li": -2.13, "Zn": -1.66}, "in_equilibrium_with": ["the phases into which the crystal would decompose, in its place", "elemental Se", "solid ZnSe from the Materials Project", "solid Li₂Se from the Materials Project"]}}, "ground_state": {"method": "r²SCAN+rVV10", "program": "our DFT code", "energy_above_hull_meV_per_atom": 19, "magnetic_order": "none"}, "notes_on_the_results": {"notes": ["Charges from +1 to −1 were calculated, in a supercell of 48 atoms whose images lie 10.8 Å apart. There, at one mean-value k-point, away from Γ, VASP relaxed ten defect structures with PBEsol, and then, with r²SCAN+rVV10, the best at each charge that the defect held. A relaxation stops, often at its first step in the second functional, once it is predicted to gain under 4 meV more in the first or 8 meV in the second, and that gain is counted. One that runs out of steps may have up to 50 meV left. The size correction (after Kumagai and Oba) uses a static permittivity of 9.6 to 9.7 by axis. Of two sites it is on the one that is lowest at a charge of −1, by 0.08 eV in PBEsol. Its other charges were started only there, and on another site its levels may differ.", "Aligned by the mean electrostatic potential, HSE06's valence-band top lies 0.30 eV below r²SCAN+rVV10's, and its conduction-band bottom 0.27 eV above r²SCAN+rVV10's, whose gap is 1.46 eV with the supercell's settings. Unless it is said below, a deep level stays put while those edges move, so its depth changes by that edge's shift.", "The level (0/−1) is shallow: no deeper state of its hole was found by a search that began in PBEsol, and a hydrogen-like model with a calculated band mass of 0.4 free-electron masses binds it by roughly 0.058 eV. No positive state was found to be stable in the gap (though the crossing (+1/−1) lies only 0.32 eV inside the valence band).", "At a charge of −1, it has 4 Se at 2.50 to 2.54 Å, where Zn had 4 Se at 2.48 Å.", "At a charge of +1 it or the atoms near it can rearrange, but the best such structure that was found misses being stable by 0.70 eV where it comes nearest: it has 4 Se at 2.42 to 2.56 Å, where Zn had 4 Se at 2.48 Å, and lies 0.5 Å off the site, and 2 Se atoms have moved 0.7 Å off their sites, and two Se have formed a bond of 2.46 Å.", "These energies put the crystal 19 meV per atom above its competing phases of other formulas, which is within the functional's error, so it is taken as level with them, which narrows the chemical potentials' range or fixes them.", "With the Fermi level less than 1.09 eV below the conduction-band bottom its energy is below zero, so it would form until it had pushed the Fermi level back.", "The remaining notes are on the crystal's structure and ground state.", "Another structure of this formula, one from the Materials Project in space group P-43m, lies 6 meV per atom below the crystal."]}, "run_times": {"this_property": ["Our DFT code, r²SCAN single point, 2 runs (8 atoms): 9 s (54 k-points) and 20 s (224 k-points) on 4 vCPUs (AMD EPYC).", "Our DFT code, r²SCAN single point with band energies, 2 runs (8 atoms, 54 k-points): 8 s (bands at 4 k-points) and 14 s (bands at 76 k-points) on 4 vCPUs (AMD EPYC).", "Our DFT code, HSE06 single point (8 atoms, 54 k-points): 24 s on 16 vCPUs (AMD EPYC).", "Our DFT code, r²SCAN single point with band energies (8 atoms, 96 k-points, bands at 4 k-points): 11 s on 4 vCPUs (Intel Xeon).", "Our DFT code, r²SCAN DFPT Γ-point phonons, permittivity and Born charges with their ground state (8 atoms, 80 k-points, 539-point k-mesh for the density and further k-points of its own for the field's response): 2.6 min on 16 vCPUs (Intel Xeon).", "pydefect, finite-size charge corrections, 9 runs: 2 to 4 s each on 4 vCPUs (Intel Xeon), summing to 22 s.", "Its runs, timed or not, include those on the perfect crystal, and any on an element, but not those behind its hull of competing phases."]}}